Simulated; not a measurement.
{"formula": "CaRhBN", "space_group": "P4/nmm", "property": "surface energy and work function", "of": {"face": "(0 0 1)", "termination": "CaN, with B at 1.37 Å beneath it as cut"}, "method": {"name": "r²SCAN on a slab", "program": "dft", "known_error": "In our r²SCAN tests, work functions were 0.2 eV too low on average and up to 0.7 (37 faces of 16 crystals), and five elements' mean surface energies within 21% of measurement; compounds' are untested."}, "notes": ["The surface stress is rough: in our test on one face of a metal, it went from 0.8 to 1.9 N/m with the mesh and the thickness.", "The cut breaks 14.9 Ca–N (2.39 Å) bonds per nm², for the two new faces together.", "The slab is bare and stoichiometric. A learned potential (PET-OMat) chose its cut and starting positions, from which r²SCAN relaxed it. A reconstruction may have been missed, and no other thickness was tried."], "values": {"surface_energy_J_per_m2": 0.9, "work_function_eV": 2.84, "tensile_surface_stress_averaged_over_directions_N_per_m": 1.9, "outer_atoms_move_out_from_slab_middle_A": {"Ca": -0.04, "N": 0.01}}, "structure": {"origin_choice": 2, "cell": {"a": 3.663, "c": 7.731}, "sites": [["Ca", "2c", 0.25, 0.25, 0.3442], ["Rh", "2a", 0.75, 0.25, 0], ["B", "2c", 0.25, 0.25, 0.832], ["N", "2c", 0.25, 0.25, 0.654]], "relaxed_in": "r²SCAN", "starting_structure": "a calculated one from the Alexandria database", "slab": {"atoms": 16, "thickness_A": 15.5, "surface_cell": {"a": 3.66, "b": 3.66, "gamma": 90.0}}}, "ground_state": {"method": "r²SCAN", "program": "dft", "energy_above_hull_meV_per_atom": 14, "magnetic_order": "none"}, "run_times": {"this_property": ["The learned potential PET-OMat, first guess at the structure, which DFT may not use (8 atoms): 7 s on 4 vCPUs (AMD EPYC).", "The learned potential PET-OMat, screening and relaxations of candidate slabs, 3 runs (at most 112 atoms): from 30 s (1 face) to 9.9 min (13 faces) on 16 vCPUs (AMD EPYC), summing to 12 min.", "r²SCAN relaxation in a fixed cell, 3 runs (cell with vacuum): from 12 s (16 atoms, 100 k-points, 4 steps) to 80 s (32 atoms, 50 k-points, 7 steps) on 16 vCPUs (Intel Xeon), summing to 2.0 min.", "r²SCAN single point, 4 runs: from 24 s (8 atoms, 2,025 k-points) to 66 s (8 atoms, 2,100 k-points) on 4 vCPUs (Intel Xeon), summing to 2.7 min.", "r²SCAN single point, 2 runs (105 k-points, cell with vacuum): 30 s (24 atoms) and 53 s (32 atoms) on 16 vCPUs (Intel Xeon).", "Together these used 4.3 vCPU-hours.", "These runs were for 3 cuts of its faces together."]}}